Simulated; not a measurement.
{"formula": "ZrCo4Zn", "space_group": "F-43m", "property": "magnetic ground state among collinear orders", "method": {"name": "r²SCAN", "program": "dft", "known_error": "On metals of V to Ni other than oxides and halides in our tests, it told rightly whether a magnet has a net moment or is an antiferromagnet in 82 of 96, made strong magnets' net moments 14% too large on average, and gave moments to 13 of 22 that have no magnetic order. Its competing phases and elements may have used one too. Put on one zero, their energies agreed within 0.13 meV per atom in nine of ten, but about one magnetic run in fifty ended in another state."}, "notes": ["The moments are spins alone, and a site's is that within a sphere whose radius is about 0.4 of its atom's shortest bond.", "Moments that are too large can reverse the polarisation's sign, as they do in iron.", "r²SCAN puts the magnetic metals Cr, Fe and Co too low in energy beside many of their compounds, so one that has been made can seem unstable, most of all where that element is among its competing phases.", "In our tests r²SCAN made most magnetic metals' net moments too large, a few by over half. A weak moment can be several times too large, and even a large one may not be real."], "caution": "Some of these results are doubtful; see the notes after them.", "structure": {"cell": {"a": 6.778}, "sites": [["Zr", "4a", 0, 0, 0], ["Co", "16e", 0.6252, 0.6252, 0.6252], ["Zn", "4c", 0.25, 0.25, 0.25]], "relaxed_in": "r²SCAN", "starting_structure": "a calculated one, made by putting other elements into a structure from the Materials Project or the Crystallography Open Database and relaxing it with the learned potential PET-OMat"}, "values": {"magnetic_order": "ferromagnetic", "kind_of_order_is_decided_in_this_method": true, "net_moment_μB_per_formula_unit": 5.61, "magnetisation_T": 0.84, "site_moments_μB": {"Zr": -0.4, "Co": 1.68, "Zn": -0.04}, "spin_polarisation_at_fermi_level_percent": -60, "list_of_orders": [{"order": "parallel spins", "energy_meV_per_magnetic_atom": 0}, {"order": "spins opposed in 1/4 of the Co–Co pairs at 2.40 Å and half at 4.15 Å", "energy_meV_per_magnetic_atom": 57}, {"order": "spins opposed in 1/3 of the Co–Co pairs at 2.40 Å and 2/3 at 4.15 Å", "energy_meV_per_magnetic_atom": 78}, {"order": "spins opposed in 2/3 of the Co–Co pairs at 2.40 Å and 1/3 at 4.15 Å (1.3 μB on Co)", "energy_meV_per_magnetic_atom": 187}]}, "ground_state": {"method": "r²SCAN", "program": "dft", "energy_above_hull_meV_per_atom": 14}, "notes_on_the_results": {"notes": ["By their coarse meshes of k-points, the list's energies can be several meV off.", "The polarisation is averaged over about 0.1 eV, and is negative since it favours the minority spin.", "The opposed moments on Zr are too small to count in the order's name, and over 0.5 μB they would make it ferrimagnetic.", "This is the lowest state found from nine collinear starts. The list's distances and energies, per Co, are from rougher runs with fewer k-points, on the structure relaxed from parallel spins. With the two compared states relaxed and with the full k-points, the best other state lies 50 meV per Co higher. The list leaves out further states, from +85 up."]}}